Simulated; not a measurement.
{"formula": "CeHf7O16", "space_group": "P-1", "property": "infrared spectrum", "method": {"name": "r²SCAN, from the harmonic vibrations at Γ and the Born charges", "program": "dft", "known_error": "In our tests of r²SCAN on 200 measured infrared and Raman lines of 41 crystals, half of the frequencies were within 1.6% and nine in ten within 7%, soft ones worst, but no intensity was compared with a measurement."}, "notes": ["By symmetry, the optical modes are 72Ag, seen in Raman spectra alone; and 69Au, seen in infrared spectra alone.", "The lines are at their harmonic, transverse frequencies. Stability away from Γ wasn't calculated. Intensities are areas, averaged over directions and for a mole of the formula as it's written. A relative one has the largest as 100, and is null where symmetry forbids the line. Only the main shares of the kinetic energy are given. A line with no motion named may still stretch bonds.", "The values leave out spin–orbit coupling.", "The remaining notes are on the crystal's structure and ground state.", "The gap in r²SCAN is typically 20 to 30% too narrow, by our tests."], "values": {"infrared_active_lines": 69, "strongest_line_cm-1": 305, "its_intensity_km_per_mol": 5185, "total_intensity_km_per_mol": 26084, "highest_polar_longitudinal_frequency_cm-1": 780, "lines": [{"frequency_cm-1": 74, "symmetry": "Ag", "relative_intensity": null, "raman_active": true, "kinetic_energy": "O 75%, Hf 16%"}, {"frequency_cm-1": 81, "symmetry": "Ag", "relative_intensity": null, "raman_active": true, "kinetic_energy": "Hf 84%"}, {"frequency_cm-1": 86, "symmetry": "Au", "relative_intensity": 0, "raman_active": false, "kinetic_energy": "Hf 79%, Ce 15%"}, {"frequency_cm-1": 93, "symmetry": "Ag", "relative_intensity": null, "raman_active": true, "kinetic_energy": "Hf 81%"}, {"frequency_cm-1": 95, "symmetry": "Au", "relative_intensity": 0, "raman_active": false, "kinetic_energy": "Hf 93%"}, {"frequency_cm-1": 100, "symmetry": "Ag", "relative_intensity": null, "raman_active": true, "kinetic_energy": "Hf 80%"}, {"frequency_cm-1": 103, "symmetry": "Au", "relative_intensity": 0, "raman_active": false, "kinetic_energy": "Hf 76%"}, {"frequency_cm-1": 103, "symmetry": "Ag", "relative_intensity": null, "raman_active": true, "kinetic_energy": "Hf 84%"}, {"frequency_cm-1": 105, "symmetry": "Ag", "relative_intensity": null, "raman_active": true, "kinetic_energy": "Hf 79%"}, {"frequency_cm-1": 109, "symmetry": "Au", "relative_intensity": 0, "raman_active": false, "kinetic_energy": "Hf 87%"}, {"frequency_cm-1": 114, "symmetry": "Ag", "relative_intensity": null, "raman_active": true, "kinetic_energy": "Hf 89%"}, {"frequency_cm-1": 118, "symmetry": "Au", "relative_intensity": 0, "raman_active": false, "kinetic_energy": "Hf 90%"}, {"frequency_cm-1": 118, "symmetry": "Ag", "relative_intensity": null, "raman_active": true, "kinetic_energy": "Hf 88%"}, {"frequency_cm-1": 121, "symmetry": "Au", "relative_intensity": 0, "raman_active": false, "kinetic_energy": "Hf 84%"}, {"frequency_cm-1": 122, "symmetry": "Ag", "relative_intensity": null, "raman_active": true, "kinetic_energy": "Hf 90%"}, {"frequency_cm-1": 123, "symmetry": "Au", "relative_intensity": 0, "raman_active": false, "kinetic_energy": "Hf 85%"}, {"frequency_cm-1": 125, "symmetry": "Au", "relative_intensity": 0, "raman_active": false, "kinetic_energy": "Hf 94%"}, {"frequency_cm-1": 126, "symmetry": "Ag", "relative_intensity": null, "raman_active": true, "kinetic_energy": "Hf 87%"}, {"frequency_cm-1": 128, "symmetry": "Ag", "relative_intensity": null, "raman_active": true, "kinetic_energy": "Hf 92%"}, {"frequency_cm-1": 131, "symmetry": "Ag", "relative_intensity": null, "raman_active": true, "kinetic_energy": "Hf 69%, Ce 25%"}, {"frequency_cm-1": 138, "symmetry": "Au", "relative_intensity": 0, "raman_active": false, "kinetic_energy": "Hf 79%"}, {"frequency_cm-1": 141, "symmetry": "Ag", "relative_intensity": null, "raman_active": true, "kinetic_energy": "Hf 75%"}, {"frequency_cm-1": 143, "symmetry": "Ag", "relative_intensity": null, "raman_active": true, "kinetic_energy": "Hf 69%, O 16%"}, {"frequency_cm-1": 158, "symmetry": "Ag", "relative_intensity": null, "raman_active": true, "kinetic_energy": "Hf 91%"}, {"frequency_cm-1": 159, "symmetry": "Au", "relative_intensity": 1, "raman_active": false, "kinetic_energy": "O 48%, Hf 48%"}, {"frequency_cm-1": 161, "symmetry": "Au", "relative_intensity": 0, "raman_active": false, "kinetic_energy": "Hf 78%"}, {"frequency_cm-1": 161, "symmetry": "Ag", "relative_intensity": null, "raman_active": true, "kinetic_energy": "Hf 81%"}, {"frequency_cm-1": 164, "symmetry": "Ag", "relative_intensity": null, "raman_active": true, "kinetic_energy": "Hf 74%, O 21%"}, {"frequency_cm-1": 169, "symmetry": "Au", "relative_intensity": 3, "raman_active": false, "kinetic_energy": "Hf 89%"}, {"frequency_cm-1": 173, "symmetry": "Au", "relative_intensity": 0, "raman_active": false, "kinetic_energy": "Hf 80%"}, {"frequency_cm-1": 178, "symmetry": "Au", "relative_intensity": 2, "raman_active": false, "kinetic_energy": "Hf 59%, Ce 30%"}, {"frequency_cm-1": 181, "symmetry": "Au", "relative_intensity": 1, "raman_active": false, "kinetic_energy": "Hf 82%"}, {"frequency_cm-1": 183, "symmetry": "Ag", "relative_intensity": null, "raman_active": true, "kinetic_energy": "Hf 64%, O 29%"}, {"frequency_cm-1": 187, "symmetry": "Ag", "relative_intensity": null, "raman_active": true, "kinetic_energy": "Hf 63%, O 22%, Ce 15%"}, {"frequency_cm-1": 191, "symmetry": "Au", "relative_intensity": 1, "raman_active": false, "kinetic_energy": "Hf 78%, O 19%"}, {"frequency_cm-1": 192, "symmetry": "Ag", "relative_intensity": null, "raman_active": true, "kinetic_energy": "Hf 74%"}, {"frequency_cm-1": 195, "symmetry": "Ag", "relative_intensity": null, "raman_active": true, "kinetic_energy": "Hf 51%, O 40%"}, {"frequency_cm-1": 200, "symmetry": "Ag", "relative_intensity": null, "raman_active": true, "kinetic_energy": "Hf 65%, O 30%"}, {"frequency_cm-1": 200, "symmetry": "Au", "relative_intensity": 0, "raman_active": false, "kinetic_energy": "Hf 76%"}, {"frequency_cm-1": 201, "symmetry": "Au", "relative_intensity": 4, "raman_active": false, "kinetic_energy": "Hf 47%, O 42%"}, {"frequency_cm-1": 204, "symmetry": "Au", "relative_intensity": 3, "raman_active": false, "kinetic_energy": "Hf 78%, O 19%"}, {"frequency_cm-1": 208, "symmetry": "Au", "relative_intensity": 1, "raman_active": false, "kinetic_energy": "Hf 55%, O 29%, Ce 16%"}, {"frequency_cm-1": 210, "symmetry": "Ag", "relative_intensity": null, "raman_active": true, "kinetic_energy": "Hf 75%"}, {"frequency_cm-1": 212, "symmetry": "Au", "relative_intensity": 6, "raman_active": false, "kinetic_energy": "O 57%, Hf 36%"}, {"frequency_cm-1": 217, "symmetry": "Ag", "relative_intensity": null, "raman_active": true, "kinetic_energy": "O 48%, Hf 42%"}, {"frequency_cm-1": 219, "symmetry": "Au", "relative_intensity": 6, "raman_active": false, "kinetic_energy": "O 59%, Hf 29%"}, {"frequency_cm-1": 229, "symmetry": "Au", "relative_intensity": 2, "raman_active": false, "kinetic_energy": "Hf 43%, O 31%, Ce 26%"}, {"frequency_cm-1": 230, "symmetry": "Ag", "relative_intensity": null, "raman_active": true, "kinetic_energy": "Hf 69%, O 30%"}, {"frequency_cm-1": 239, "symmetry": "Au", "relative_intensity": 9, "raman_active": false, "kinetic_energy": "O 72%, Hf 22%"}, {"frequency_cm-1": 243, "symmetry": "Ag", "relative_intensity": null, "raman_active": true, "kinetic_energy": "Hf 52%, O 29%, Ce 19%"}, {"frequency_cm-1": 245, "symmetry": "Au", "relative_intensity": 5, "raman_active": false, "kinetic_energy": "Hf 49%, O 39%"}, {"frequency_cm-1": 247, "symmetry": "Au", "relative_intensity": 2, "raman_active": false, "kinetic_energy": "O 70%, Hf 21%"}, {"frequency_cm-1": 252, "symmetry": "Ag", "relative_intensity": null, "raman_active": true, "kinetic_energy": "Hf 55%, O 32%"}, {"frequency_cm-1": 255, "symmetry": "Au", "relative_intensity": 15, "raman_active": false, "kinetic_energy": "O 82%"}, {"frequency_cm-1": 263, "symmetry": "Ag", "relative_intensity": null, "raman_active": true, "kinetic_energy": "O 47%, Hf 33%, Ce 20%"}, {"frequency_cm-1": 267, "symmetry": "Ag", "relative_intensity": null, "raman_active": true, "kinetic_energy": "O 72%, Hf 23%"}, {"frequency_cm-1": 277, "symmetry": "Au", "relative_intensity": 2, "raman_active": false, "kinetic_energy": "O 86%", "motion": "stretches Hf–O"}, {"frequency_cm-1": 280, "symmetry": "Ag", "relative_intensity": null, "raman_active": true, "kinetic_energy": "O 91%"}, {"frequency_cm-1": 290, "symmetry": "Au", "relative_intensity": 9, "raman_active": false, "kinetic_energy": "O 91%"}, {"frequency_cm-1": 292, "symmetry": "Au", "relative_intensity": 35, "raman_active": false, "kinetic_energy": "O 92%"}, {"frequency_cm-1": 297, "symmetry": "Ag", "relative_intensity": null, "raman_active": true, "kinetic_energy": "O 93%", "motion": "stretches Hf–O"}, {"frequency_cm-1": 301, "symmetry": "Ag", "relative_intensity": null, "raman_active": true, "kinetic_energy": "O 85%", "motion": "stretches Hf–O"}, {"frequency_cm-1": 305, "symmetry": "Au", "relative_intensity": 100, "raman_active": false, "kinetic_energy": "O 90%", "motion": "stretches Hf–O"}, {"frequency_cm-1": 307, "symmetry": "Ag", "relative_intensity": null, "raman_active": true, "kinetic_energy": "O 93%"}, {"frequency_cm-1": 311, "symmetry": "Au", "relative_intensity": 0, "raman_active": false, "kinetic_energy": "O 94%"}, {"frequency_cm-1": 317, "symmetry": "Au", "relative_intensity": 25, "raman_active": false, "kinetic_energy": "O 91%", "motion": "stretches Hf–O"}, {"frequency_cm-1": 317, "symmetry": "Ag", "relative_intensity": null, "raman_active": true, "kinetic_energy": "O 92%"}, {"frequency_cm-1": 324, "symmetry": "Au", "relative_intensity": 22, "raman_active": false, "kinetic_energy": "O 94%", "motion": "stretches Hf–O"}, {"frequency_cm-1": 326, "symmetry": "Ag", "relative_intensity": null, "raman_active": true, "kinetic_energy": "O 97%"}, {"frequency_cm-1": 342, "symmetry": "Ag", "relative_intensity": null, "raman_active": true, "kinetic_energy": "O 97%"}, {"frequency_cm-1": 345, "symmetry": "Ag", "relative_intensity": null, "raman_active": true, "kinetic_energy": "O 95%"}, {"frequency_cm-1": 346, "symmetry": "Au", "relative_intensity": 19, "raman_active": false, "kinetic_energy": "O 95%", "motion": "stretches Hf–O"}, {"frequency_cm-1": 352, "symmetry": "Au", "relative_intensity": 5, "raman_active": false, "kinetic_energy": "O 95%", "motion": "stretches Hf–O"}, {"frequency_cm-1": 353, "symmetry": "Ag", "relative_intensity": null, "raman_active": true, "kinetic_energy": "O 94%"}, {"frequency_cm-1": 360, "symmetry": "Au", "relative_intensity": 38, "raman_active": false, "kinetic_energy": "O 89%", "motion": "stretches Hf–O"}, {"frequency_cm-1": 362, "symmetry": "Ag", "relative_intensity": null, "raman_active": true, "kinetic_energy": "O 96%"}, {"frequency_cm-1": 371, "symmetry": "Ag", "relative_intensity": null, "raman_active": true, "kinetic_energy": "O 97%", "motion": "stretches Hf–O"}, {"frequency_cm-1": 372, "symmetry": "Au", "relative_intensity": 18, "raman_active": false, "kinetic_energy": "O 94%", "motion": "stretches Hf–O"}, {"frequency_cm-1": 380, "symmetry": "Au", "relative_intensity": 12, "raman_active": false, "kinetic_energy": "O 96%", "motion": "stretches Hf–O"}, {"frequency_cm-1": 384, "symmetry": "Au", "relative_intensity": 3, "raman_active": false, "kinetic_energy": "O 97%", "motion": "stretches Hf–O"}, {"frequency_cm-1": 385, "symmetry": "Ag", "relative_intensity": null, "raman_active": true, "kinetic_energy": "O 99%"}, {"frequency_cm-1": 394, "symmetry": "Au", "relative_intensity": 38, "raman_active": false, "kinetic_energy": "O 96%", "motion": "stretches Hf–O"}, {"frequency_cm-1": 399, "symmetry": "Ag", "relative_intensity": null, "raman_active": true, "kinetic_energy": "O 97%", "motion": "stretches Hf–O"}, {"frequency_cm-1": 406, "symmetry": "Ag", "relative_intensity": null, "raman_active": true, "kinetic_energy": "O 97%", "motion": "stretches Hf–O"}, {"frequency_cm-1": 406, "symmetry": "Au", "relative_intensity": 7, "raman_active": false, "kinetic_energy": "O 97%", "motion": "stretches Hf–O"}, {"frequency_cm-1": 418, "symmetry": "Ag", "relative_intensity": null, "raman_active": true, "kinetic_energy": "O 98%", "motion": "stretches Hf–O"}, {"frequency_cm-1": 423, "symmetry": "Ag", "relative_intensity": null, "raman_active": true, "kinetic_energy": "O 97%", "motion": "stretches Hf–O"}, {"frequency_cm-1": 424, "symmetry": "Au", "relative_intensity": 1, "raman_active": false, "kinetic_energy": "O 96%", "motion": "stretches Hf–O"}, {"frequency_cm-1": 428, "symmetry": "Au", "relative_intensity": 1, "raman_active": false, "kinetic_energy": "O 99%", "motion": "stretches Hf–O"}, {"frequency_cm-1": 439, "symmetry": "Ag", "relative_intensity": null, "raman_active": true, "kinetic_energy": "O 95%"}, {"frequency_cm-1": 441, "symmetry": "Au", "relative_intensity": 1, "raman_active": false, "kinetic_energy": "O 98%", "motion": "stretches Hf–O"}, {"frequency_cm-1": 446, "symmetry": "Ag", "relative_intensity": null, "raman_active": true, "kinetic_energy": "O 98%", "motion": "stretches Hf–O"}, {"frequency_cm-1": 451, "symmetry": "Au", "relative_intensity": 5, "raman_active": false, "kinetic_energy": "O 98%", "motion": "stretches Hf–O"}, {"frequency_cm-1": 454, "symmetry": "Ag", "relative_intensity": null, "raman_active": true, "kinetic_energy": "O 98%", "motion": "stretches Hf–O"}, {"frequency_cm-1": 459, "symmetry": "Au", "relative_intensity": 1, "raman_active": false, "kinetic_energy": "O 99%", "motion": "stretches Hf–O"}, {"frequency_cm-1": 463, "symmetry": "Ag", "relative_intensity": null, "raman_active": true, "kinetic_energy": "O 98%", "motion": "stretches Hf–O"}, {"frequency_cm-1": 466, "symmetry": "Au", "relative_intensity": 0, "raman_active": false, "kinetic_energy": "O 98%"}, {"frequency_cm-1": 473, "symmetry": "Au", "relative_intensity": 3, "raman_active": false, "kinetic_energy": "O 98%", "motion": "stretches Hf–O"}, {"frequency_cm-1": 475, "symmetry": "Au", "relative_intensity": 11, "raman_active": false, "kinetic_energy": "O 98%", "motion": "stretches Hf–O"}, {"frequency_cm-1": 476, "symmetry": "Ag", "relative_intensity": null, "raman_active": true, "kinetic_energy": "O 98%", "motion": "stretches Hf–O"}, {"frequency_cm-1": 479, "symmetry": "Ag", "relative_intensity": null, "raman_active": true, "kinetic_energy": "O 99%", "motion": "stretches Hf–O"}, {"frequency_cm-1": 483, "symmetry": "Au", "relative_intensity": 14, "raman_active": false, "kinetic_energy": "O 98%", "motion": "stretches Hf–O"}, {"frequency_cm-1": 484, "symmetry": "Ag", "relative_intensity": null, "raman_active": true, "kinetic_energy": "O 98%", "motion": "stretches Hf–O"}, {"frequency_cm-1": 498, "symmetry": "Au", "relative_intensity": 7, "raman_active": false, "kinetic_energy": "O 97%", "motion": "stretches Hf–O"}, {"frequency_cm-1": 501, "symmetry": "Ag", "relative_intensity": null, "raman_active": true, "kinetic_energy": "O 99%", "motion": "stretches Hf–O"}, {"frequency_cm-1": 503, "symmetry": "Au", "relative_intensity": 14, "raman_active": false, "kinetic_energy": "O 98%", "motion": "stretches Hf–O"}, {"frequency_cm-1": 510, "symmetry": "Ag", "relative_intensity": null, "raman_active": true, "kinetic_energy": "O 99%", "motion": "stretches Hf–O"}, {"frequency_cm-1": 511, "symmetry": "Ag", "relative_intensity": null, "raman_active": true, "kinetic_energy": "O 99%", "motion": "stretches Hf–O"}, {"frequency_cm-1": 515, "symmetry": "Au", "relative_intensity": 3, "raman_active": false, "kinetic_energy": "O 98%", "motion": "stretches Hf–O"}, {"frequency_cm-1": 526, "symmetry": "Ag", "relative_intensity": null, "raman_active": true, "kinetic_energy": "O 99%", "motion": "stretches Hf–O"}, {"frequency_cm-1": 533, "symmetry": "Au", "relative_intensity": 2, "raman_active": false, "kinetic_energy": "O 99%", "motion": "stretches Hf–O"}, {"frequency_cm-1": 534, "symmetry": "Ag", "relative_intensity": null, "raman_active": true, "kinetic_energy": "O 99%", "motion": "stretches Hf–O"}, {"frequency_cm-1": 536, "symmetry": "Au", "relative_intensity": 5, "raman_active": false, "kinetic_energy": "O 99%", "motion": "stretches Hf–O"}, {"frequency_cm-1": 540, "symmetry": "Ag", "relative_intensity": null, "raman_active": true, "kinetic_energy": "O 99%", "motion": "stretches Hf–O"}, {"frequency_cm-1": 543, "symmetry": "Ag", "relative_intensity": null, "raman_active": true, "kinetic_energy": "O 99%", "motion": "stretches Hf–O"}, {"frequency_cm-1": 549, "symmetry": "Au", "relative_intensity": 0, "raman_active": false, "kinetic_energy": "O 99%", "motion": "stretches Hf–O"}, {"frequency_cm-1": 549, "symmetry": "Ag", "relative_intensity": null, "raman_active": true, "kinetic_energy": "O 99%", "motion": "stretches Hf–O"}, {"frequency_cm-1": 549, "symmetry": "Au", "relative_intensity": 0, "raman_active": false, "kinetic_energy": "O 99%", "motion": "stretches Hf–O"}, {"frequency_cm-1": 553, "symmetry": "Ag", "relative_intensity": null, "raman_active": true, "kinetic_energy": "O 99%", "motion": "stretches Hf–O"}, {"frequency_cm-1": 560, "symmetry": "Au", "relative_intensity": 3, "raman_active": false, "kinetic_energy": "O 99%", "motion": "stretches Hf–O"}, {"frequency_cm-1": 570, "symmetry": "Ag", "relative_intensity": null, "raman_active": true, "kinetic_energy": "O 99%", "motion": "stretches Hf–O"}, {"frequency_cm-1": 578, "symmetry": "Au", "relative_intensity": 7, "raman_active": false, "kinetic_energy": "O 99%", "motion": "stretches Hf–O"}, {"frequency_cm-1": 586, "symmetry": "Au", "relative_intensity": 4, "raman_active": false, "kinetic_energy": "O 99%", "motion": "stretches Hf–O"}, {"frequency_cm-1": 596, "symmetry": "Ag", "relative_intensity": null, "raman_active": true, "kinetic_energy": "O 99%", "motion": "stretches Hf–O"}, {"frequency_cm-1": 611, "symmetry": "Ag", "relative_intensity": null, "raman_active": true, "kinetic_energy": "O 99%", "motion": "stretches Hf–O"}, {"frequency_cm-1": 635, "symmetry": "Ag", "relative_intensity": null, "raman_active": true, "kinetic_energy": "O 99%", "motion": "stretches Hf–O"}, {"frequency_cm-1": 637, "symmetry": "Au", "relative_intensity": 0, "raman_active": false, "kinetic_energy": "O 99%", "motion": "stretches Hf–O"}, {"frequency_cm-1": 643, "symmetry": "Au", "relative_intensity": 0, "raman_active": false, "kinetic_energy": "O 99%", "motion": "stretches Hf–O"}, {"frequency_cm-1": 646, "symmetry": "Ag", "relative_intensity": null, "raman_active": true, "kinetic_energy": "O 99%", "motion": "stretches Hf–O"}, {"frequency_cm-1": 677, "symmetry": "Ag", "relative_intensity": null, "raman_active": true, "kinetic_energy": "O 97%", "motion": "stretches Hf–O"}, {"frequency_cm-1": 686, "symmetry": "Ag", "relative_intensity": null, "raman_active": true, "kinetic_energy": "O 97%", "motion": "stretches Hf–O"}, {"frequency_cm-1": 704, "symmetry": "Ag", "relative_intensity": null, "raman_active": true, "kinetic_energy": "O 99%", "motion": "stretches Hf–O"}, {"frequency_cm-1": 705, "symmetry": "Au", "relative_intensity": 2, "raman_active": false, "kinetic_energy": "O 99%", "motion": "stretches Hf–O"}, {"frequency_cm-1": 709, "symmetry": "Au", "relative_intensity": 13, "raman_active": false, "kinetic_energy": "O 99%", "motion": "stretches Hf–O"}, {"frequency_cm-1": 720, "symmetry": "Ag", "relative_intensity": null, "raman_active": true, "kinetic_energy": "O 98%", "motion": "stretches Hf–O"}, {"frequency_cm-1": 724, "symmetry": "Au", "relative_intensity": 3, "raman_active": false, "kinetic_energy": "O 98%", "motion": "stretches Hf–O"}, {"frequency_cm-1": 732, "symmetry": "Au", "relative_intensity": 0, "raman_active": false, "kinetic_energy": "O 98%", "motion": "stretches Hf–O"}, {"frequency_cm-1": 740, "symmetry": "Au", "relative_intensity": 1, "raman_active": false, "kinetic_energy": "O 98%", "motion": "stretches Hf–O"}, {"frequency_cm-1": 755, "symmetry": "Ag", "relative_intensity": null, "raman_active": true, "kinetic_energy": "O 99%", "motion": "stretches Hf–O"}, {"frequency_cm-1": 763, "symmetry": "Ag", "relative_intensity": null, "raman_active": true, "kinetic_energy": "O 98%", "motion": "stretches Hf–O"}, {"frequency_cm-1": 767, "symmetry": "Au", "relative_intensity": 0, "raman_active": false, "kinetic_energy": "O 98%", "motion": "stretches Hf–O"}]}, "structure": {"cell": {"a": 8.584, "b": 8.612, "c": 9.554, "alpha": 110.58, "beta": 107.66, "gamma": 105.43}, "sites": [["Ce", "2i", 0.1283, 0.1184, 0.2786], ["Hf", "2i", 0.1264, 0.6138, 0.7828], ["Hf", "2i", 0.1665, 0.9082, 0.5343], ["Hf", "2i", 0.1692, 0.4147, 0.0368], ["Hf", "2i", 0.3324, 0.5979, 0.4696], ["Hf", "2i", 0.3392, 0.0962, 0.9654], ["Hf", "2i", 0.3753, 0.3843, 0.7178], ["Hf", "2i", 0.3787, 0.8784, 0.215], ["O", "2i", 0.086, 0.6326, 0.3987], ["O", "2i", 0.0994, 0.1407, 0.9066], ["O", "2i", 0.1112, 0.6467, 0.0144], ["O", "2i", 0.1116, 0.1478, 0.5237], ["O", "2i", 0.1328, 0.3654, 0.2395], ["O", "2i", 0.1457, 0.8486, 0.7405], ["O", "2i", 0.2375, 0.4476, 0.8582], ["O", "2i", 0.2383, 0.9346, 0.356], ["O", "2i", 0.2625, 0.5519, 0.6414], ["O", "2i", 0.275, 0.0464, 0.137], ["O", "2i", 0.3675, 0.1541, 0.7632], ["O", "2i", 0.3691, 0.6546, 0.2631], ["O", "2i", 0.3919, 0.8456, 0.9838], ["O", "2i", 0.3981, 0.3623, 0.4954], ["O", "2i", 0.4131, 0.8728, 0.6079], ["O", "2i", 0.4131, 0.3733, 0.1085]], "relaxed_in": "r²SCAN", "starting_structure": "an ordered model of a disordered alloy, made by putting other elements into a structure from the Materials Project or the Crystallography Open Database and relaxing it with the learned potential PET-OMat"}, "ground_state": {"method": "r²SCAN", "program": "dft", "energy_above_hull_meV_per_atom": 33, "magnetic_order": "none"}, "notes_on_the_results": {"notes": ["The Born charges, as means over directions and each element's atoms, are 5.44 for Ce, 5.21 for Hf and −2.62 for O."]}, "run_times": {"this_property": ["r²SCAN DFPT Γ-point phonons, permittivity and Born charges with their ground state (48 atoms, 36 k-points, 4×4×4 k-mesh for the field's response in a reduced basis): 3.5 h on 32 vCPUs (AMD EPYC)."]}}